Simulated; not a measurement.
{"formula": "Sr2RhPtSn4", "space_group": "Amm2", "property": "orbital make-up of the electronic states", "method": {"name": "r²SCAN, with Löwdin's projections of the states", "program": "our DFT code", "known_error": "In our tests on 61 crystals, our DFT code and VASP agreed within 0.05 eV on a centre and 1 point on a share nine times in ten, but another choice of orbitals often changes a share by 10 to 60% of itself, and typically moves a centre by 0.1 eV, or by 0.3 for an early metal's d and 0.7 for a metal's p."}, "notes": ["Our DFT code projects the states on free atoms' orbitals, made orthogonal by Löwdin's method, and our own script averages over energy, so counts and shares are approximate.", "A shell's centre is the mean energy of the middle 80% of its filled states, over all its element's atoms, and its marks are the means around their 10% and 90% points. Its count includes its share of the bonds, so a formally empty shell has one too.", "Energies are from the Fermi level, and states are counted down to −12 eV, or −17 for Sn 5s and Sn 5p. A shell may have gaps between its marks, so its centre is a mean and needn't be a level. Weight in a distant band can pull a mark far out, and the centre too.", "Densities of states are of both spins, and are converged to about 5%, except beside narrow peaks and in dips. Those at the Fermi level are averaged over about 0.1 eV, so beside a steep edge they take in its tail.", "The rest of the states lies in shells that aren't named, such as most elements' outer s, or in no orbital, as between the atoms. Most metals' empty p shells aren't projected on, so their neighbours' counts and shares take in part of that weight.", "The empty d shell of Sr is projected on for the shares, and not for the counts.", "The d shell of Sr is wide enough to take in part of the neighbours' states, so its weight at the Fermi level can be too high.", "These states are calculated without spin–orbit coupling, which would split Pt 5d and Sn 5p."], "values": {"filled_shells": {"Rh 4d": {"electrons_per_atom": 8.6, "centre_eV": -2.36, "lower_mark_eV": -4.0, "upper_mark_eV": -1.0}, "Pt 5d": {"electrons_per_atom": 9.1, "centre_eV": -3.6, "lower_mark_eV": -5.1, "upper_mark_eV": -2.0}, "Sn 5s": {"electrons_per_atom": 1.5, "centre_eV": -7.43, "lower_mark_eV": -9.7, "upper_mark_eV": -2.4}, "Sn 5p": {"electrons_per_atom": 2.9, "centre_eV": -2.91, "lower_mark_eV": -6.4, "upper_mark_eV": -0.6}}, "states_at_the_fermi_level_per_eV_per_atom": 0.37, "mean_states_per_eV_per_atom_in_ranges_from_the_fermi_level": {"−1.5 to 0 eV": 0.53, "−0.3 to 0 eV": 0.41, "0 to 0.3 eV": 0.35, "0 to 1.5 eV": 0.33}, "shares_at_the_fermi_level_percent": {"Sn 5p": 44, "Sr 4d": 19, "Rh 4d": 15, "Sn 5s": 8, "Pt 5d": 7, "the rest": 7}, "states_at_the_fermi_level_per_eV_per_atom_of_its_element": {"Sr 4d": 0.29, "Rh 4d": 0.44, "Pt 5d": 0.2, "Sn 5s": 0.062, "Sn 5p": 0.32}}, "structure": {"cell": {"a": 7.682, "b": 4.379, "c": 11.817}, "sites": [["Sr", "2a", 0, 0, 0], ["Sr", "2b", 0.5, 0, 0.1182], ["Rh", "2a", 0, 0, 0.2717], ["Pt", "2b", 0.5, 0, 0.8449], ["Sn", "4c", 0.1972, 0, 0.7134], ["Sn", "4c", 0.2956, 0, 0.4015]], "relaxed_in": "r²SCAN", "starting_structure": "a calculated one from the Open Quantum Materials Database"}, "ground_state": {"method": "r²SCAN", "program": "our DFT code", "energy_above_hull_meV_per_atom": 8, "magnetic_order": "none"}, "notes_on_the_results": {"notes": ["Within 1.5 eV of the Fermi level the density of states, per eV and atom and averaged over about 0.1 eV, is highest (0.69) at −1.40 eV. Within 1.5 eV of the Fermi level it is lowest (0.28) at +1.00 eV."]}, "run_times": {"this_property": ["Our DFT code, r²SCAN single point with density of states, 2 runs (8 atoms, 405 k-points, 2,304-point k-mesh for the density of states): 55 to 60 s each on 16 vCPUs (AMD EPYC).", "Of these, the runs added for the analysis of the shells (methods run: r²SCAN) used 16 vCPU-minutes.", "Of these, the runs added for the analysis of the Fermi level (methods run: r²SCAN) used 15 vCPU-minutes.", "A calculation may also rest on runs that weren't added for it."]}}